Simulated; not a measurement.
{"formula": "InTi2I6", "space_group": "C2", "property": "refractive index and optical absorption", "method": {"name": "r²SCAN+U+rVV10 by independent particles, moved to HSE06's gap, without excitons, local fields, phonons or spin–orbit coupling", "program": "dft", "known_error": "We have no test on magnets, and in our tests on 54 other crystals with direct gaps over 1.2 eV, it missed the refractive index measured below the gap by 3% on average."}, "notes": ["In a magnet one shift for all transitions is crude, and those within an ion's own shell, which colour many such crystals, are missing. If p, d or f levels of I form a band edge, spin–orbit coupling mixes them, which can brighten a weak or forbidden transition, though not one that parity forbids.", "HSE06 can hold up moments and open a false gap in a compound that is really a metal, as many with one d electron or a mixed valence are.", "The onsets share the error of HSE06's gap. In our tests on 44 magnetic insulators of 3d metals, HSE06 missed the measured gap, mostly an edge of absorption, by 0.7 eV on average, and was usually too wide.", "Coordinates of k are in the reciprocal axes of the conventional cell.", "The remaining notes are on the crystal's structure and ground state.", "The crystal's structure is within 0.1 Å of space group P312.", "In our tests on five chlorides and bromides, the gap in r²SCAN with a U was up to 1.5 eV too narrow.", "r²SCAN+U+rVV10 can choose the wrong magnetic order, or give one to a crystal that really has none.", "With a U, an order of the d orbitals can distort a crystal far more than it really does."], "caution": "Some of these results are doubtful; see the notes after them.", "structure": {"cell": {"a": 7.403, "b": 12.861, "c": 7.264, "beta": 90.32}, "sites": [["In", "2a", 0, 0, 0], ["Ti", "2b", 0, 0.331, 0.5], ["Ti", "2b", 0, 0.6662, 0.5], ["I", "4c", 0.1298, 0.503, 0.7282], ["I", "4c", 0.1775, 0.8129, 0.7274], ["I", "4c", 0.1893, 0.181, 0.7293]], "relaxed_in": "r²SCAN+U+rVV10 (U = 1.4 eV on Ti)", "starting_structure": "a calculated one from the Alexandria database"}, "values": {"refractive_index_at_long_wavelengths": 2.46, "electronic_permittivity": 6.05, "refractive_index_at_589_nm": 2.35, "refractive_index_at_589_nm_by_polarisation": {"at 34° from a": 2.24, "at 34° from c": 2.35, "along b": 2.45}, "birefringence_at_long_wavelengths": 0.055, "birefringence_at_589_nm": 0.21, "abbe_number": null, "onset_of_direct_absorption_at_1_per_μm_eV": 1.02, "onset_above_band_gap_eV": 0.12, "onset_of_direct_absorption_at_10_per_μm_eV": 2.51, "direct_absorption_at_589_nm_per_μm": 5.1, "efficiency_of_an_ideal_solar_cell_0.5_μm_thick_by_direct_absorption_percent": 23.9}, "ground_state": {"method": "r²SCAN+U+rVV10", "program": "dft", "energy_above_hull_meV_per_atom": 54, "magnetic_order": "ferromagnetic", "kind_of_order_is_decided_in_this_method": false}, "notes_on_the_results": {"notes": ["Every transition is moved up by 0.30 eV, which makes the least direct gap 1.02 eV, as in HSE06. The band gap in HSE06 is 0.90 eV, and without phonons nothing is absorbed between the two.", "The transition across r²SCAN+U+rVV10's least direct gap, at the zone-boundary point k = (0.5, 0.5, −0.5), is forbidden or nearly so: its Kane energy 2|p|²/m is under 0.01 eV. The first transition at that point whose mean Kane energy is 1 eV or more lies 1.70 eV higher.", "Up to 8 eV, the mean ε₂, smoothed by 0.1 eV, has 5 peaks, of which the lowest in energy and the most prominent are 2.4 at 1.2 eV, 1.7 at 1.9 eV, 3.1 at 2.7 eV and 5.4 at 5.5 eV.", "Light of 589 nm lies above the direct gap, so the index there is the real part of a complex one, which we haven't tested and which can change fast with the wavelength. The mean index rises by 0.3155 from 656 to 486 nm, for an Abbe number of 4.3, which doesn't count, since the crystal absorbs at or near those wavelengths.", "Sunlight (AM1.5G) offers 52.1 mA/cm² above the band gap of 0.90 eV, of which a film 500 nm thick on a mirror, with no reflection at its front, absorbs 42.7 by direct transitions. With only the radiative loss of a perfect absorber with that gap, a film's efficiency would be 23.9%.", "The remaining notes are on the crystal's structure and ground state.", "The crystal's relaxation began in space group P-31m with 9 atoms in the primitive cell, and didn't keep that symmetry.", "The magnetic order is undecided, since the lowest states are too close to rank with confidence.", "The gap depends on the order: in r²SCAN+U+rVV10 and on the same k-points, another state, with opposed spins and no net moment, has a gap that is 0.08 eV wider."]}, "run_times": {"this_property": ["HSE06 single point with band energies, 2 runs (9 atoms, 3×3×3 k-mesh, bands at 9 k-points, spin-polarised): 2.5 to 2.8 min each on 16 vCPUs (Intel Xeon).", "PBEsol+U single point, 2 runs (9 atoms, 8 k-points, spin-polarised): 9 to 20 s each on 4 vCPUs (Intel Xeon).", "PBEsol+U search for the lowest filling of the orbitals (9 atoms, 8 k-points, spin-polarised, light settings): 2.1 min on 4 vCPUs (Intel Xeon).", "r²SCAN+U+rVV10 single point with independent-particle optics (9 atoms, 120 k-points, 60-point k-mesh for the optics, 140 bands, k·p interpolation between the k-points, spin-polarised): 69 s on 16 vCPUs (Intel Xeon).", "r²SCAN+U+rVV10 single point with independent-particle optics (9 atoms, 120 k-points, 1 k-point for the optics, 27 empty bands, spin-polarised): 2.1 min on 16 vCPUs (Intel Xeon).", "Together these used 2.4 vCPU-hours."]}}